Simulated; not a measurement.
{"formula": "Sc3FeSi3", "space_group": "C2/m", "property": "orbital make-up of the electronic states", "method": {"name": "r²SCAN, with Löwdin's projections of the states", "program": "our DFT code", "known_error": "In our tests on 61 crystals, our DFT code and VASP agreed within 0.05 eV on a centre and 1 point on a share nine times in ten, but another choice of orbitals often changes a share by 10 to 60% of itself, and typically moves a centre by 0.1 eV, or by 0.3 for an early metal's d and 0.7 for a metal's p."}, "notes": ["Our DFT code projects the states on free atoms' orbitals, made orthogonal by Löwdin's method, and our own script averages over energy, so counts and shares are approximate.", "A shell's centre is the mean energy of the middle 80% of its filled states, over all its element's atoms, and its marks are the means around their 10% and 90% points. Its count includes its share of the bonds, so a formally empty shell has one too.", "Energies are from the Fermi level, and states are counted down to −12 eV, or −17 for Sc 3d and Si 3p. A shell may have gaps between its marks, so its centre is a mean and needn't be a level. Weight in a distant band can pull a mark far out, and the centre too.", "Densities of states are of both spins, and are converged to about 5%, except beside narrow peaks and in dips. Those at the Fermi level are averaged over about 0.1 eV, so beside a steep edge they take in its tail.", "The rest of the states lies in shells that aren't named, such as most elements' outer s, or in no orbital, as between the atoms. Most metals' empty p shells aren't projected on, so their neighbours' counts and shares take in part of that weight.", "The d shell of Sc is wide enough to take in part of the neighbours' states, so its weight in the filled states and at the Fermi level can be too high.", "The remaining notes are on the crystal's structure and ground state.", "r²SCAN puts the magnetic metals Cr, Fe and Co too low in energy beside many of their compounds, so one that has been made can seem unstable, most of all where that element is among its competing phases.", "r²SCAN can give a metal moments that are too large, or that the real one lacks, and can choose the wrong order."], "structure": {"cell": {"a": 9.893, "b": 3.977, "c": 12.861, "beta": 110.77}, "sites": [["Sc", "4i", 0.0251, 0, 0.3778], ["Sc", "4i", 0.1002, 0, 0.9204], ["Sc", "4i", 0.2457, 0, 0.2265], ["Fe", "4i", 0.2562, 0, 0.5879], ["Si", "4i", 0.365, 0, 0.4549], ["Si", "4i", 0.382, 0, 0.9251], ["Si", "4i", 0.4536, 0, 0.7618]], "relaxed_in": "r²SCAN", "starting_structure": "a calculated one from the Open Quantum Materials Database"}, "values": {"filled_shells": {"Sc 3d": {"electrons_per_atom": 1.9, "centre_eV": -1.83, "lower_mark_eV": -5.9, "upper_mark_eV": -0.2}, "Fe 3d": {"electrons_per_atom": 6.9, "centre_eV": -2.12, "lower_mark_eV": -3.9, "upper_mark_eV": -0.5}, "Si 3p": {"electrons_per_atom": 3.2, "centre_eV": -3.11, "lower_mark_eV": -6.2, "upper_mark_eV": -1.2}}, "states_at_the_fermi_level_per_eV_per_atom": 0.46, "mean_states_per_eV_per_atom_in_ranges_from_the_fermi_level": {"−1.5 to 0 eV": 0.66, "−0.3 to 0 eV": 0.69, "0 to 0.3 eV": 0.41, "0 to 1.5 eV": 0.55}, "shares_at_the_fermi_level_percent": {"Sc 3d": 55, "Fe 3d": 23, "Si 3p": 13, "the rest": 9}, "states_at_the_fermi_level_per_eV_per_atom_of_its_element": {"Sc 3d": 0.6, "Fe 3d": 0.74, "Si 3p": 0.14}}, "ground_state": {"method": "r²SCAN", "program": "our DFT code", "energy_above_hull_meV_per_atom": 2, "magnetic_order": "antiferromagnetic"}, "notes_on_the_results": {"notes": ["Within 1.5 eV of the Fermi level the density of states, per eV and atom and averaged over about 0.1 eV, is highest (0.81) at −0.25 eV. Within 1.5 eV of the Fermi level it is lowest (0.39) at +0.15 eV."]}, "run_times": {"this_property": ["Our DFT code, r²SCAN single point with density of states (28 atoms, 300 k-points, 972-point k-mesh for the density of states, spin-polarised): 4.3 min on 16 vCPUs (AMD EPYC)."]}}